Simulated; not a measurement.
{"formula": "Na2CuAsS4", "space_group": "I-4", "property": "effective masses", "method": {"name": "r²SCAN without spin–orbit coupling or phonons, as the bare bands' conductivity masses, averaged over each edge's carriers at 300 K", "program": "The DFT code and BoltzTraP2 26.3.1", "known_error": "We have no test on bands as narrow as its holes', whose masses depend strongly on the functional, and whose real carriers often hop as small polarons, while in our tests the electrons' masses of 12 semiconductors were 8% off HSE06's."}, "notes": ["A carrier's mass is the harmonic mean over directions.", "The distance to the next band is the least at one k-point, among the states within 0.1 eV of the edge.", "The remaining notes are on the crystal's structure and ground state.", "r²SCAN puts Cu's and Ag's filled d levels too high, so such a compound's gap is typically 0.6 to 1.1 eV too narrow, and can close."], "values": {"electron_mass_mₑ": 2.0, "electron_masses_by_direction_mₑ": {"in the ab plane": 1.9, "along c": 2.1}, "electron_density_of_states_mass_mₑ": 3.3, "effective_density_of_conduction_states_at_300_K_per_cm3": 1.5e+20, "conduction_bottom_at": "Γ", "distance_to_the_next_conduction_band_eV": 1.35, "hole_mass_mₑ": 3.5, "hole_masses_by_direction_mₑ": {"in the ab plane": 5.0, "along c": 2.1}, "hole_density_of_states_mass_mₑ": 4.0, "effective_density_of_valence_states_at_300_K_per_cm3": 2e+20, "valence_top_at": "Γ", "distance_to_the_next_valence_band_eV": 0.41}, "structure": {"cell": {"a": 6.449, "c": 8.512}, "sites": [["Na", "2a", 0, 0, 0], ["Na", "2c", 0, 0.5, 0.25], ["Cu", "2b", 0, 0, 0.5], ["As", "2d", 0, 0.5, 0.75], ["S", "8g", 0.1729, 0.271, 0.6103]], "relaxed_in": "r²SCAN", "starting_structure": "a calculated one from the Alexandria database"}, "ground_state": {"method": "r²SCAN", "program": "dft", "energy_above_hull_meV_per_atom": 28, "magnetic_order": "none"}, "run_times": {"this_property": ["r²SCAN single point with band energies, 3 runs (8 atoms, 4×4×4 k-mesh): from 8 s (bands at 3 k-points) to 17 s (bands at 52 k-points) on 4 vCPUs (Intel Xeon), summing to 39 s.", "r²SCAN single point with band energies, 3 runs (8 atoms, 4×4×4 k-mesh): from 14 s (bands at 294 k-points) to 21 s (bands at 320 k-points) on 16 vCPUs (Intel Xeon), summing to 53 s.", "BoltzTraP2, band interpolation and Boltzmann transport (8 atoms, 4 bands, 380 irreducible k-points): 34 s on 4 vCPUs (Intel Xeon).", "Together these used 19 vCPU-minutes."]}}